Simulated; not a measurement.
{"formula": "MgS", "space_group": "Pmmn", "property": "band gap", "method": {"name": "HSE06, without phonons or spin–orbit coupling, but for the values that name the coupling", "program": "dft", "known_error": "In our tests on crystals other than halides to which it gave 4 to 6 eV, HSE06 missed 14 measured band gaps by 0.4 eV on average, nearly always too narrow, and 28 edges of absorption by as much, either way."}, "structure": {"origin_choice": 2, "cell": {"a": 4.044, "b": 12.424, "c": 5.827}, "sites": [["Mg", "2a", 0.25, 0.25, 0.0772], ["Mg", "4e", 0.25, 0.599, 0.4273], ["S", "2b", 0.25, 0.75, 0.1599], ["S", "4e", 0.25, 0.0948, 0.3333]], "relaxed_in": "r²SCAN", "starting_structure": "a calculated one from the Alexandria database"}, "values": {"band_gap_eV": 4.44, "gap_type": "direct", "valence_top_at": "Γ", "conduction_bottom_at": "Γ", "least_direct_gap_eV": 4.44, "band_gap_with_spin_orbit_eV": 4.43}, "ground_state": {"method": "r²SCAN", "program": "dft", "energy_above_hull_meV_per_atom": 103, "band_gap_eV": 4.02, "magnetic_order": "none"}, "notes_on_the_results": {"notes": ["The gap with spin–orbit coupling is HSE06's, less the 0.01 eV that the coupling takes from the gap in r²SCAN on this structure.", "The remaining notes are on the crystal's structure and ground state.", "The crystal lies 103 meV per atom above another structure of this formula, a measured one (COD 9008672) in space group Fm-3m."]}, "run_times": {"this_property": ["HSE06 single point with band energies (12 atoms, 30 k-points, bands at 6 k-points): 11 s on 16 vCPUs (AMD EPYC).", "r²SCAN+SOC single point with band energies (12 atoms, 32 k-points, with a search for the band edges over many further k-points): 15 s on 16 vCPUs (AMD EPYC).", "Together these used 6.9 vCPU-minutes.", "Of these, the runs added for a study of the band edges with spin–orbit coupling (methods run: r²SCAN+SOC) used 4.0 vCPU-minutes.", "A calculation may also rest on runs that weren't added for it."]}}